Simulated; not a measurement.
{"formula": "Ni15Cu4Ga", "space_group": "P4/mmm", "property": "Bader charges", "method": {"name": "r²SCAN, with Bader's analysis of the density", "program": "our DFT code", "known_error": "In our tests on over 100 crystals, our DFT code's and VASP's mean charges of an element differed by 0.01 e in the median, and by about 0.3 e at most, in perchlorates, where our DFT code's match a calculation with all the electrons."}, "notes": ["Sites are numbered by element in the order of the structure's list, and are given only where an element's atoms differ by 0.05 e or more.", "A Bader charge is not an oxidation state: in a salt it's usually smaller, and in an alloy it also counts how the atoms share the space.", "Our own script averages the atoms' charges, and gives any maximum of the density on a bond between two like atoms of a non-metal or metalloid to those atoms.", "Electrons between the atoms, as in an electride, count as an atom's unless the density has a maximum there.", "The remaining notes are on the crystal's structure and ground state.", "r²SCAN can give a metal moments that are too large, or that the real one lacks, and can choose the wrong order."], "structure": {"cell": {"a": 3.509, "c": 17.503}, "sites": [["Ni", "1a", 0, 0, 0], ["Ni", "2e", 0, 0.5, 0.5], ["Ni", "2g", 0, 0, 0.2013], ["Ni", "2g", 0, 0, 0.4006], ["Ni", "4i", 0, 0.5, 0.1018], ["Ni", "4i", 0, 0.5, 0.3009], ["Cu", "2h", 0.5, 0.5, 0.2015], ["Cu", "2h", 0.5, 0.5, 0.4003], ["Ga", "1c", 0.5, 0.5, 0]], "relaxed_in": "r²SCAN", "starting_structure": "a calculated one from the Materials Project"}, "values": {"mean_charges_e": {"Ni": -0.04, "Cu": 0.05, "Ga": 0.46}, "charges_of_unlike_sites_e": {"Ni1": -0.15, "Ni2": -0.02, "Ni3": -0.02, "Ni4": -0.01, "Ni5": -0.08, "Ni6": -0.02}, "mean_basin_volumes_Å3": {"Ni": 10.8, "Cu": 10.5, "Ga": 10.8}}, "ground_state": {"method": "r²SCAN", "program": "our DFT code", "energy_above_hull_meV_per_atom": 47, "magnetic_order": "ferromagnetic"}, "run_times": {"this_property": ["Our DFT code, r²SCAN single point with Bader charges (20 atoms, 968 k-points, spin-polarised): 3.1 min on 16 vCPUs (Intel Xeon)."]}}